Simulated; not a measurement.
{"step": "SiHCl2* → SiCl2* + H*", "face": "NbSi₂(10-12)", "about": "Part of a network of reactions for the thermal atomic layer deposition of NbSi2 on itself. The slab was cut from the crystal at rev-vdW-DF2's lattice (a = 4.810, c = 6.607 Å), and is 7.6 Å thick, with its lowest 52% of atoms held and Si outermost. In rev-vdW-DF2 it had the lowest surface energy, by only 1 to 3%, of 24 endings of 6 low-index faces that aren't polar, each in its smallest cell, at chemical potentials midway between those of the film's equilibria with its two neighbouring solids. In rev-vdW-DF2's tests of this slab with Cl, CO and an adatom, a finer k-mesh than the energies' moved an energy of adsorption by up to 0.006 eV (0.5%), a wider cell (where the site was the same) by 0.01 eV (1.0%), and more held layers by 0.03 eV (2.5%), where the percentages are of those energies' mean size.", "method": "Plane-wave PAW DFT in our DFT code. rev-vdW-DF2 made the structures and vibrations, from starts that learned potentials proposed, and r²SCAN+rVV10, optB88-vdW and RPBE are single points on those structures. optB88-vdW is close kin to rev-vdW-DF2, so their agreement shows little, and RPBE has no dispersion, so it binds large fragments too weakly. A star marks what is adsorbed. Each fragment is alone in its cell on a clean face, where a film that grows is crowded and rough. Energies are electronic, with no zero-point energy unless they say so. The slab is Nb27Si60, with its lowest 45 atoms held, in a cell of 1.53 nm² by 25 Å, with a dipole correction. Its k-mesh is 2×2 shifted for structures and 3×3 shifted for energies, which are extrapolated from a Gaussian smearing of 0.2 eV. Each energy had a search for lower electronic states. rev-vdW-DF2's also tested for a magnet, and the other methods have spin only where it found one. Wavenumbers are with the slab held still, so by the reduced mass the stretch of a bond to one of its atoms is too low, by up to about half where that atom is much the lighter. Reactants and products are each at their lowest found, and apart, from runs that aren't among those timed here. Atoms count as bonded within 1.22 times the sum of their covalent radii plus 0.1 Å, and hollows of different stacking aren't told apart.", "search": "The learned potential PET-MAD began 18 scans and 40 guesses with the bonds half made, and refined the lowest, which it also tried at 24 other places. Another learned potential climbed from 32 copies of the lowest tops. DFT tried 4 of the lowest paths, and a lower one may exist. Moves between sites and conformers are taken to be faster than the step. One calculator jumped between all these structures, which is the likely cause of any warning on its trajectory's energy.", "known_errors": ["Against 15 barriers of small molecules on Ru, Rh, Ir and NiAl, derived from measurements (three are those of functionals that match molecular beams, one of them RPBE), the mean absolute error was 0.41 eV (46% of the mean size) in rev-vdW-DF2, 0.50 (55%) in r²SCAN+rVV10, 0.35 (39%) in optB88-vdW and 0.16 (18%) in RPBE. On average rev-vdW-DF2 put the 7 from the gas 0.56 eV (77%) too low, the 5 splittings on the surface 0.29 eV (31%) too low and the 3 recombinations 0.28 eV (22%) too high. In rev-vdW-DF2, 29 differences between them of over 0.2 eV (0.87 on average) were 58% off, and 86% had the right sign. So rev-vdW-DF2 missed our pass mark (0.2 eV and 25%, with differences under 50% off and 85% right in sign). RPBE met it. Trends between faces are barely tested. No measured case had a halogen, a precursor or a large ligand, or was on Mo or a silicide.", "A random 162 steps were searched again on PET-MAD alone, about three times as hard and from another seed. In rev-vdW-DF2 its top was over 0.1 eV lower (about 14% of a typical barrier) in 24, and that much higher in 11. Only 10 of the lower ones were converged saddles that lead to the products, and those were at most 0.5 eV lower.", "As a test of the program alone, VASP made r²SCAN+rVV10 single points on the same structures for 1099 steps of smaller fragments without spin. Its barriers differed from our DFT code's by a mean 0.004 eV (0.6% of their mean size), and by at most 0.03."], "outcome": "The top is a saddle that was converged on DFT's forces, with a negative curvature along its mode. DFT relaxations from its two sides gave the structures before and after it. Those could stop at 0.05 eV/Å, so either may be a shelf and no true minimum.", "top_above_the_reactants_eV": {"rev-vdW-DF2": 0.28, "r²SCAN+rVV10": 0.41, "optB88-vdW": 0.41, "RPBE": 0.33, "range": "0.13 eV, 36% of their mean size (0.13 eV without RPBE)"}, "reaction_energy_eV": {"rev-vdW-DF2": -0.21, "r²SCAN+rVV10": -0.22, "optB88-vdW": -0.19, "RPBE": -0.26, "range": "0.07 eV, 32% of their mean size (0.03 eV without RPBE)", "signs": "agree"}, "rates": {"about": "By transition-state theory, at kT/h over the highest in free energy of the top and the two sides, with no tunnelling, diffusion or count of equivalent paths. Where two fragments meet, a constant is per site, and is to be multiplied by both coverages. The adsorbate's atoms vibrate harmonically on a rigid slab, with imaginary modes and those under 50 cm⁻¹ raised to that, which understates the entropy of what is loosely bound.", "°C": [200, 300, 400], "forward": {"rev-vdW-DF2_zero_point_change_to_the_top_eV": -0.09, "rev-vdW-DF2_prefactor_over_the_top_at_300_°C_per_s": "1.6e+13", "log10_rate_constant_per_s": {"rev-vdW-DF2": [11.2, 11.6, 11.9], "r²SCAN+rVV10": [9.7, 10.4, 10.9], "optB88-vdW": [9.7, 10.4, 10.9], "RPBE": [10.6, 11.1, 11.5], "range": [1.5, 1.2, 1.0], "range_without_RPBE": [1.5, 1.2, 1.0]}}, "backward": {"rev-vdW-DF2_zero_point_change_to_the_top_eV": -0.06, "rev-vdW-DF2_prefactor_over_the_top_at_300_°C_per_s": "8.4e+12", "log10_rate_constant_per_s": {"rev-vdW-DF2": [8.3, 9.2, 9.8], "r²SCAN+rVV10": [6.8, 7.9, 8.7], "optB88-vdW": [7.2, 8.2, 9.0], "RPBE": [7.3, 8.3, 9.1], "range": [1.5, 1.3, 1.1], "range_without_RPBE": [1.5, 1.3, 1.1]}}}, "in_rev-vdW-DF2": {"apart": {"SiHCl2*": "Si to 1 Nb and 1 Si; H to 1 Nb", "SiCl2*": "Si to 1 Nb and 1 Si", "H*": "H to 1 Nb and 1 Si"}, "along_the_path": {"before": {"eV_against_the_top_on_the_structures_mesh": -0.26, "parting_Si2–H3_Å": 1.62, "bonded": "Si to 2 Nb and 1 Si; H to 1 Nb"}, "top": {"eV_against_the_top_on_the_structures_mesh": 0.0, "parting_Si2–H3_Å": 2.16, "bonded": "Si to 2 Nb and 1 Si; H to 1 Nb"}, "after": {"eV_against_the_top_on_the_structures_mesh": -0.24, "parting_Si2–H3_Å": 2.99, "bonded": "Si to 2 Nb and 1 Si; H to 1 Nb and 1 Si"}}, "at_the_top": {"bonds_to_the_slab_Å": {"Si2–Nb(s)": [2.63, 2.71], "Si2–Si(s)": [2.83], "H3–Nb(s)": [1.89]}, "own_bonds_Å": {"Cl1–Si2": 2.16, "Si2–Cl4": 2.12}, "bader_charge_e": -0.69, "bader_charges_e": {"Cl1": -0.7, "Si2": 1.06, "H3": -0.33, "Cl4": -0.71}, "work_function_eV": {"clean": 4.98, "with_it": 5.13}, "d_band_centre_of_the_bonded_atoms_when_clean_eV": 0.62, "largest_move_of_a_slab_atom_Å": 0.18, "wavenumbers_cm-1": "717i 32 55 63 113 134 208 224 403 460 505 1490", "structure_Å": "Cl1 0.00 0.00 2.29; Si2 1.81 0.23 1.14; H3 1.90 2.33 0.62; Cl4 3.04 0.70 2.80; Nb(s) 1.77 1.60 -1.11; Nb(s) 3.13 -1.27 -0.70; Si(s) 4.26 1.06 -0.02"}}, "run_times": ["a search for a fragment's poses with the learned potential PET-MAD (91 atoms): 457 s on 16 vCPUs (AMD EPYC).", "a search for a step's saddles with the learned potential PET-MAD (91 atoms): 994 s on 16 vCPUs (AMD EPYC).", "rev-vdW-DF2 search for a saddle and its ends in our DFT code, with the learned potential PET-MAD choosing the steps, 2 runs (91 atoms): 363 to 801 s each on 16 vCPUs (AMD EPYC).", "rev-vdW-DF2 relaxation of a slab in our DFT code (87 atoms): 33 s on 16 vCPUs (AMD EPYC).", "rev-vdW-DF2 single point on a slab in our DFT code, with a search for lower electronic states, 3 runs (87 to 91 atoms): 16 to 324 s each on 16 vCPUs (AMD EPYC).", "r²SCAN+rVV10 single point on a slab in our DFT code, with a search for lower electronic states, 2 runs (87 to 91 atoms): 89 to 150 s each on 16 vCPUs (AMD EPYC).", "optB88-vdW single point on a slab in our DFT code, with a search for lower electronic states, 2 runs (87 to 91 atoms): 48 to 59 s each on 16 vCPUs (AMD EPYC).", "RPBE single point on a slab in our DFT code, with a search for lower electronic states, 2 runs (87 to 91 atoms): 24 to 55 s each on 16 vCPUs (AMD EPYC).", "searches for saddles and their ends with a learned potential, and not DFT (91 atoms): 17 s on one shared H100.", "rev-vdW-DF2 force constants of an adsorbate by finite differences in our DFT code (91 atoms): 443 s on 16 vCPUs (AMD EPYC)."]}